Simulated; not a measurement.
{"formula": "CsMnBr3", "space_group": "P6_3/mmc", "property": "relaxed structure and ground state", "method": {"name": "LAK", "program": "VASP 6.6.1", "in_general": "The crystal is relaxed with density functional theory in VASP, a plane-wave PAW code, using LAK, a meta-GGA functional, with spin. DFT starts from a learned potential's guess (PET-MAD or PET-OMat) where that lies near the starting structure, and from the starting structure too where the guess goes far. A few collinear magnetic orders are tried wherever a moment survives, and the relaxation keeps the starting symmetry unless such an order lowers it. All this is at 0 K, for perfectly ordered crystals, without zero-point energy, spin–orbit coupling, a Hubbard U or long-range dispersion forces. VASP gives the energies, forces and stresses, and our own optimiser moves the atoms and the cell, with the stress corrected for the finite cutoff."}, "values": {"volume_Å3_per_atom": 33.4, "density_g_per_cm3": 4.25, "formation_energy_eV_per_atom": -1.645, "band_gap_eV": 3.58, "least_direct_gap_eV": 3.6, "magnetic_order": "antiferromagnetic", "net_spin_moment_μB_per_formula_unit": 0.0, "largest_atomic_spin_moment_μB": 4.52}, "structure": {"cell": {"a": 7.666, "c": 6.563}, "sites": [["Cs", "2c", "1/3", "2/3", 0.25], ["Mn", "2a", 0, 0, 0], ["Br", "6h", 0.8371, 0.6742, 0.25]], "relaxed_in": "LAK", "starting_structure": "a measured one from the Crystallography Open Database", "before_relaxation": {"space_group": "P6_3/mmc", "cell": {"a": 7.618, "c": 6.519}, "sites": [["Cs", "2c", "1/3", "2/3", 0.25], ["Mn", "2a", 0, 0, 0], ["Br", "6h", 0.847, 0.694, 0.25]]}}, "measured": ["Measured at an unlisted temperature: a = 7.618 Å and c = 6.519 Å (Seifert and Dau, Zeitschrift für anorganische und allgemeine Chemie 391, 302, 1972; COD 1532232). The relaxed volume is 1.9% larger. In the measured cell, the relaxed fractional coordinates put every atom within 0.14 Å of its measured place."], "notes_on_the_results": {"notes": ["Relaxed CsMnBr₃: space group P6_3/mmc, 10 atoms in the primitive cell, 33.40 Å³ per atom, 4.25 g/cm³", "Neighbours: Cs has 12 Br (6 at 3.83 and 6 at 3.99 Å) [CsBr₁₂ anticuboctahedron]. Mn has 6 Br at 2.72 Å [MnBr₆ octahedron]. Br has 2 Mn at 2.72 Å (74° apart) and 4 Cs (2 at 3.83 and 2 at 3.99 Å). The shortest Mn–Mn distance is 3.28 Å.", "Formation energy: −1.645 eV per atom, from bcc Cs (space group Im-3m), antiferromagnetic δ-Mn (space group Im-3m, not its usual form) and solid Br₂ (space group Cmce).", "Magnetism: antiferromagnetic, with no net moment. Spins are opposed in all of the Mn–Mn pairs at 3.28 Å. The spins form alternating (001) layers, 3.3 Å apart. The moments within atomic spheres, whose radii are about 0.4 of each atom's shortest bond and so grow with it, are Mn ±4.52 μB.", "This is the lowest state found from six collinear starts. On the structure relaxed from parallel spins, rougher runs with fewer k-points give the states these energies in meV per Mn, by the share of Mn–Mn pairs that are opposed: this order (all at 3.28 Å and none at 7.67 Å), −18.0; all at 3.28 Å and 2/3 at 7.67 Å, −17.6; half at 3.28 Å and 2/3 at 7.67 Å, −10.1; half at 3.28 Å and none at 7.67 Å, −9.3; parallel, 0. With the full k-points, and relaxed only where that promised a gain, this state lies 18.1 meV per Mn below parallel spins. This order promised next to none, so its structure is the one to which the parallel start relaxed. In the rougher runs, another order has nearly this one's energy, and a gap in LAK that is about 0.4 eV narrower. The list leaves out further states, from −0.9 up.", "Band gap (LAK): 3.58 eV, indirect, from a point near k = (0.11, 0, 0.24) to A. At their nearest, the two edges' k-points lie 0.27 Å⁻¹ apart. The least direct gap is 3.60 eV, at A. Here k is in the reciprocal axes of the conventional cell."]}, "run_times": {"this_calculation": ["VASP, LAK single point, 8 runs (spin-polarised): from 4.0 min (10 atoms, 3×3×3 k-mesh, light settings) to 13 min (20 atoms, 18 k-points, light settings) on 4 vCPUs, summing to 55 min.", "VASP, LAK single point, 4 runs (spin-polarised): from 2.2 min (10 atoms, 80 k-points) to 7.6 min (20 atoms, 24 k-points, light settings) on 16 vCPUs, summing to 24 min.", "The learned potential PET-OMat, finite-difference Hessian to precondition DFT's relaxation (10 atoms): 9 s on 4 vCPUs (Intel Xeon).", "VASP, LAK relaxation (10 atoms, 3×3×3 k-mesh, spin-polarised, 4 steps): 5.8 min on 16 vCPUs (Intel Xeon).", "VASP, LAK single point with band energies (10 atoms, 80 k-points, bands at 100 k-points, spin-polarised): 11 min on 16 vCPUs (Intel Xeon).", "Together these used 14 vCPU-hours."]}}